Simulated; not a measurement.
{"film": "amorphous In–Zn oxide (In:Zn = 1:2)", "defect": "one added H", "method": "Plane-wave PAW DFT in VASP 6.6.1, with the potentials In_d, Ga_d_GW, Zn, O and H, at 450 eV, in a periodic amorphous cell of about 72 metal atoms, made self-consistent at the one k-point (¼, ¼, ¼). Each run begins with a rough one in PBEsol, which in a charged cell gives a BRMIX warning, as it starts from neutral atoms. Every run is a single point at a structure that r²SCAN relaxed in our DFT code, in a cell that a learned potential had quenched. A defect's structure is a minimum from a search about one site. It needn't be the lowest there, nor its charge the stable one. The cell has one defect for about 100 O, and a uniform background cancels any charge. Its O are matched to the perfect film's by the least movement, which also names any vacant site, and a distance from the defect is from the nearest of that site and its H. r²SCAN and LAK are meta-GGAs, and HSE06 is a screened hybrid. A quadrupole coupling, as NMR sees it, is C_Q = eQV_zz/h, where V_zz is the largest principal value in size of the electric field gradient at the nucleus, with the atoms at rest and no spin. η is that tensor's asymmetry, from 0 to 1, and near 1 the sign of C_Q means little. Q is 2.85783 for ²H, −25.58 for ¹⁷O, 772 for ¹¹⁵In, 107 for ⁷¹Ga and 122 for ⁶⁷Zn, in mb (Pyykkö, Mol. Phys. 116, 1328, 2018), the last good to 8%. The cores are frozen, so their polarisation is left out. The atoms described are any H, any hydroxyl's O, the nearest metal to any H on metal and, where electrons are trapped, the nearby metal or pair of metals whose spheres gain most s electrons in r²SCAN. Beside an H, those must also match the metals that hold the electrons in our DFT code. If that leaves no O or no metal, the most changed one is added, which is that within 4 Å whose 1s level the defect moves most, up or down. In, Ga and Zn count as bonded to O within 2.65, 2.35 and 2.5 Å, and to H within 2.45, 2.2 and 2.25, and H to O within 1.3.", "film's_making": "The film is modelled by 7 cubic, periodic and stoichiometric cells of 156 atoms, with no surface and no hydrogen of their own. A learned potential cooled each from a melt, at 10 K/ps from 1,900 to 700 K, at no pressure. 1 more of this film's cells was dropped for beginning to crystallise. r²SCAN relaxed the cells to zero pressure, though a cube keeps a shear stress of about 1 GPa, and aged them: it put a vacancy (neutral, and +2) or a proton at each O, or a hydride beside each metal atom, relaxed, undid that and relaxed again, and kept any form that was over 0.04 eV lower with no O–O or metal–metal bond. A wider search can still find lower ones. A sputtered or ALD film isn't made so, and its structure may differ.", "known_errors": "Against PySCF's r²SCAN with all electrons in 11 small molecules, the gradients at In, Ga and Zn were on average 10 to 12% too small with the usual potentials, and 2 to 4% with semicore ones, which free the next s and p shells. With either they were about 4% too small at O, and 3% too large at H. In four cells of amorphous InGaZnO₄, semicore potentials raised In's by 10%, Ga's by 9% and Zn's by 4%. No value here is corrected for that. In five defects' cells with the usual potentials, a cutoff of 600 eV or four k-points moved an element's in r²SCAN by under 1% on average. No larger cell was tried, and no second code has repeated a film.", "lab_check": "Against seven measured couplings of Zn, Ga and O in crystalline oxides and hydroxides, r²SCAN's median miss was 20%, which misses our bar of 15%, LAK's 20% and HSE06's 18%. r²SCAN's were 20 to 26% too small at three Ga, 43% at the one Zn, and up to 17% too large at three O. With semicore potentials, which we tried afterwards, its median miss was 18%. We found none at In or H, or in a film.", "series": "Quadrupole couplings: added H atoms in amorphous In–Zn oxide (In:Zn = 1:2)", "cell": {"name": "cell 7, site 140", "atoms_with_no_defect": "In24 Zn48 O84", "side_Å": 12.44, "film's_density_g/cm³": 6.17}, "charge": "+1", "hydrogen_is": "a hydroxyl", "atoms_within_4_Å_of_the_defect_or_described_below,_by_their_numbers_in_this_cell,_xyz_in_Å": "H 156: 0.00 0.00 0.00; O 79: 0.93 -0.07 -0.24; O 138: -0.84 2.27 0.47; Zn 30: 1.47 -2.00 0.41; In 4: 1.15 0.42 -2.28; Zn 31: -1.71 -1.89 0.58; Zn 49: 1.32 2.22 0.44; O 85: -1.54 -0.51 2.18; O 105: -2.55 -0.66 -0.69; O 147: -1.02 0.73 -2.49; O 108: -0.19 -2.82 -0.22; O 141: 1.50 -1.29 2.21; In 7: -2.36 1.58 -0.88; In 22: -1.35 1.75 2.53; O 126: 1.71 2.49 -1.49; Zn 45: 1.90 0.59 2.75; Zn 68: -0.17 -2.73 -2.12; O 73: 2.94 1.35 1.28; Zn 62: -0.17 -1.62 3.09; Zn 35: -2.18 -0.92 -2.75; O 142: 0.60 -1.45 -3.39; O 88: 3.00 -1.04 -2.08; O 113: 0.64 1.96 3.37", "about_this_form": ["The film doesn't go back once this defect is undone, so its changes include a lasting rearrangement."], "nuclei": [{"nucleus": "²H of atom 156", "is": "a hydroxyl's H", "neighbours_(and_how_many_O_each_metal_has)": "nearest O at 0.968 and 2.46 Å; its O has In at 2.10 Å (6 O), Zn at 2.11 Å (4 O), Zn at 2.43 Å (5 O)", "C_Q_MHz": {"r²SCAN": 0.298, "LAK": 0.299, "HSE06": 0.3}, "η": {"r²SCAN": 0.04, "LAK": 0.04, "HSE06": 0.04}}, {"nucleus": "¹⁷O of atom 79", "is": "a hydroxyl's O", "neighbours_(and_how_many_O_each_metal_has)": "In at 2.10 Å (6 O), Zn at 2.11 Å (4 O), Zn at 2.43 Å (5 O); H at 0.968 Å", "from_the_defect_Å": 0.97, "in_the_perfect_film": "Zn at 1.95 Å (4 O), Zn at 2.03 Å (4 O), In at 2.06 Å (6 O), Zn at 2.26 Å (5 O)", "moved_from_there_Å": 0.95, "in_the_perfect_film_in_r²SCAN": {"C_Q_MHz": -2.71, "η": 0.99}, "C_Q_MHz": {"r²SCAN": -6.52, "LAK": -6.9, "HSE06": -6.54}, "η": {"r²SCAN": 0.43, "LAK": 0.37, "HSE06": 0.45}}, {"nucleus": "⁶⁷Zn of atom 62", "is": "the most changed metal within 4 Å", "neighbours": "O at 1.92, 1.94, 1.98 and 2.05 Å; nearest metal Zn at 2.96 Å", "from_the_defect_Å": 3.49, "in_the_perfect_film": "O at 1.90, 1.90, 2.01 and 2.11 Å; nearest metal Zn at 2.88 Å", "moved_from_there_Å": 0.1, "in_the_perfect_film_in_r²SCAN": {"C_Q_MHz": 27.0, "η": 0.77}, "C_Q_MHz": {"r²SCAN": 23.2, "LAK": 23.7, "HSE06": 23.6}, "η": {"r²SCAN": 0.42, "LAK": 0.41, "HSE06": 0.43}}], "other_atoms_within_4_Å": {"columns": "the atom (and its neighbours), its distance from the defect in Å, C_Q in MHz in the perfect film in r²SCAN, the same here in r²SCAN, LAK and HSE06, and η here in r²SCAN", "rows": ["O 138 (In3Zn) 2.46 -2.94 -3.01 -2.85 -3.16 0.22", "Zn 30 (4 O) 2.52 -11.9 26.4 27.0 26.8 0.12", "In 4 (6 O) 2.58 -211 -259 -256 -270 0.37", "Zn 31 (4 O) 2.62 16.9 19.5 19.9 19.8 0.47", "Zn 49 (5 O) 2.62 15.7 16.3 16.8 16.6 0.15", "O 85 (InZn3) 2.71 3.24 3.19 2.98 3.32 0.69", "O 105 (In2Zn2) 2.72 -1.73 -1.87 -1.83 -1.95 0.46", "O 147 (In2Zn2) 2.78 2.13 -2.38 -2.25 -2.54 0.71", "O 108 (Zn4) 2.83 -2.68 1.79 1.70 1.82 0.86", "O 141 (Zn4) 2.97 -1.40 1.26 1.19 1.25 0.68", "In 7 (5 O) 2.98 239 158 158 169 0.26", "In 22 (6 O) 3.36 88 -113 -111 -120 0.99", "O 126 (In2Zn2) 3.37 -2.23 -2.05 -1.94 -2.22 0.62", "Zn 45 (4 O) 3.40 20.9 19.4 19.8 19.5 0.16", "Zn 68 (4 O) 3.46 16.6 -20.8 -21.1 -22.0 0.76", "O 73 (InZn3) 3.48 2.97 2.86 2.73 2.95 0.85", "Zn 35 (5 O) 3.63 13.2 -12.3 -12.6 -12.6 0.98", "O 142 (In2Zn2) 3.74 -3.04 -2.90 -2.80 -3.00 0.30", "O 88 (In2Zn2) 3.80 2.83 -2.18 -2.11 -2.24 0.45", "O 113 (InZn3) 3.95 1.90 2.66 2.52 2.77 0.75"]}, "run_times": ["r²SCAN ground state, with core levels and field gradients, in VASP, 2 runs (156 to 157 atoms): 491 to 590 s each on 16 vCPUs (AMD EPYC, Intel Xeon).", "LAK ground state, with core levels and field gradients, in VASP (157 atoms): 960 s on 16 vCPUs (Intel Xeon).", "HSE06 ground state, with core levels and field gradients, in VASP (157 atoms): 3,112 s on 16 vCPUs (AMD EPYC)."]}